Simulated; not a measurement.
{"formula": "C20H20N4O18Tb2", "space_group": "P-1", "property": "band gap", "method": {"name": "HSE06, without phonons or spin–orbit coupling", "program": "our DFT code", "known_error": "In our tests on crystals other than halides to which it gave 4 to 6 eV, HSE06 missed 14 measured band gaps by 0.4 eV on average, nearly always too narrow, and 28 edges of absorption by as much, either way."}, "notes": ["Real 4f levels can lie within the gap, and absorb light below it.", "Coordinates of k are in the reciprocal axes of the conventional cell.", "The remaining notes are on the crystal's structure and ground state.", "Tb is calculated as trivalent, with its 4f electrons held in the core, so their moment and levels are left out. Its PAW file is pslibrary's, regenerated with an added f projector that was set by agreement with VASP."], "values": {"band_gap_eV": 4.1, "gap_type": "direct", "valence_top_at": "zone-boundary point k = (0.5, 0, 0)", "conduction_bottom_at": "zone-boundary point k = (0.5, 0, 0)", "least_direct_gap_eV": 4.1}, "structure": {"cell": {"a": 6.427, "b": 9.505, "c": 10.811, "alpha": 100.7, "beta": 106.96, "gamma": 104.22}, "sites": [["N", "2i", 0.1675, 0.4072, 0.389], ["N", "2i", 0.2789, 0.6053, 0.3137], ["H", "2i", 0.0768, 0.1387, 0.0859], ["H", "2i", 0.1078, 0.3834, 0.181], ["H", "2i", 0.0911, 0.2974, 0.386], ["H", "2i", -0.0767, 0.3306, 0.8165], ["H", "2i", 0.178, 0.4291, 0.8841], ["H", "2i", 0.1865, 0.88, 0.9696], ["H", "2i", 0.2499, 0.4511, 0.6729], ["H", "2i", 0.4395, 0.661, 0.2177], ["H", "2i", 0.4226, 0.6508, 0.0642], ["H", "2i", 0.5109, 0.8943, 0.5026], ["Tb", "2i", 0.1701, 0.1106, 0.813], ["C", "2i", 0.0208, 0.0827, 0.4979], ["C", "2i", 0.1784, 0.4575, 0.2821], ["C", "2i", 0.2675, 0.5309, 0.5004], ["C", "2i", 0.3024, 0.5468, 0.6355], ["C", "2i", 0.3391, 0.6548, 0.4514], ["C", "2i", 0.4077, 0.0269, 0.2312], ["C", "2i", 0.4143, 0.6916, 0.7226], ["C", "2i", 0.4543, 0.7987, 0.5395], ["C", "2i", 0.4653, 0.7091, 0.8691], ["C", "2i", 0.4894, 0.8166, 0.6752], ["O", "2i", 0.0284, 0.8964, 0.6172], ["O", "2i", 0.0703, 0.3339, 0.8789], ["O", "2i", 0.0679, 0.894, 0.898], ["O", "2i", 0.1001, 0.1815, 0.6085], ["O", "2i", 0.2157, 0.9474, 0.2265], ["O", "2i", 0.3181, 0.6312, 0.9049], ["O", "2i", 0.3409, 0.1981, 0.0495], ["O", "2i", 0.4811, 0.0204, 0.8365], ["O", "2i", 0.4699, 0.3253, 0.8417]], "relaxed_in": "r²SCAN+rVV10", "starting_structure": "a measured one from the Crystallography Open Database"}, "ground_state": {"method": "r²SCAN+rVV10", "program": "our DFT code", "energy_above_hull_meV_per_atom": 126, "band_gap_eV": 3.21, "magnetic_order_without_4f_moments": "none"}, "notes_on_the_results": {"notes": ["The remaining notes are on the crystal's structure and ground state.", "Its volume ends 5% smaller than in the measured structure from which it began. The calculation leaves out thermal and zero-point expansion.", "Tb's filled 4f level can really lie above the anions' bands, and narrow the gap greatly. Tb₂O₃'s measured optical gap is 3.8 eV (quoted by Gillen et al., arXiv:1208.0503), while in our test HSE06 gave 5.1 with Tb's 4f shell frozen."]}, "run_times": {"this_property": ["Our DFT code, HSE06 single point with band energies (64 atoms, 12 k-points, bands at 6 k-points): 8.2 min on 16 vCPUs (AMD EPYC)."]}}